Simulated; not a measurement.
{"formula": "MnFe2F6", "space_group": "P4_2/mnm", "property": "lattice thermal conductivity", "of": {"temperature_K": 300}, "method": {"name": "the phonons' Boltzmann equation with three-phonon, four-phonon and isotope scattering but none by spins, and wave-like tunnelling between branches, on forces from r²SCAN+U", "program": "The DFT code, phono3py 4.13 and FourPhonon 1.3, with our own scripts for the force constants", "known_error": "In our test of r²SCAN near 300 K on 44 crystals that are bonded in three dimensions, it lay typically 13% above single crystals' measured values and 50% above polycrystals', and one in ten was off by a factor of 2. None of those was a metal or a magnet, or held hydrogen."}, "notes": ["The crystal is taken as perfectly ordered, and any mixing of its elements on one kind of site, as in a solid solution, would usually lower the conductivity, and greatly if their masses differ widely.", "The conductivity is a mean over directions, for the perfect lattice as it is at 0 K, whether or not that survives to this temperature.", "The force constants were fitted to the forces in 66 randomly displaced supercells, with Born charges found by perturbation theory with PBEsol+U, on the crystal as relaxed in that, with a U of 3.5 eV on Fe and 3.9 eV on Mn.", "The forces are those of the antiferromagnetic state that was calculated, at 0 K. Heat that the spins carry is left out, and so is their scattering of phonons. That scattering would lower the lattice's part, above all where the spins are disordered. In our test at 300 K, MnF₂, MnO and MnTe, and NiO and Fe₂O₃ with a U, came out at 0.7 to 1.4 times their measured conductivities, but Cr₂O₃ at 3.4 times.", "The strongest bonds set the cubic forces' share, which says little of a loosely held atom.", "The carriers' medians are weighted by the heat that each mode carries, and that of the free path needn't be the product of the other two. These medians follow whichever modes still carry the heat, so more scattering can raise them.", "Branches are counted from the lowest at each wavevector.", "The phonons' mesh has 405 wavevectors, and a listed mode's share of the heat is that of all its equivalent wavevectors together. The modes nearest Γ also stand for the longer waves that the mesh misses, so their shares, and those of the lowest frequencies, depend on the mesh.", "Tunnelling between branches is in the conductivity, and is left out of the shares of the heat and of the medians.", "An element's sites are numbered in the order in which the structure lists them.", "The heat capacity and the diffusivity too are the vibrations' alone.", "Wavevectors q are in the reciprocal axes of the conventional cell.", "The remaining notes are on the crystal's structure and ground state.", "In our tests on five chlorides and bromides, the gap in r²SCAN with a U was up to 1.5 eV too narrow. We have tested no fluoride, whose gap may be several eV too narrow.", "r²SCAN+U can choose the wrong magnetic order, or give one to a crystal that really has none."], "values": {"conductivity_W_per_m_K": 6.9, "conductivity_by_axis_W_per_m_K": {"a": 6.2, "b": 6.2, "c": 8.3}, "isotopically_pure_conductivity_W_per_m_K": 6.9, "conductivity_in_100_nm_grains_W_per_m_K": 5.4, "conductivity_by_axis_within_one_100_nm_grain_W_per_m_K": {"a": 4.8, "b": 4.8, "c": 6.5}, "frequency_below_which_heat_is_carried_in_100_nm_grains_cm-1": {"50%": 87, "90%": 200}, "percent_of_heat_by_the_lowest_three_branches_in_100_nm_grains": 47, "lattice_thermal_diffusivity_mm2_per_s": 2.4, "isochoric_heat_capacity_MJ_per_m3_K": 2.87, "heat_carriers": {"median_free_path_nm": 16, "median_speed_km_per_s": 2.7, "median_lifetime_ps": 5.1, "percent_of_heat_capacity_that_carries_half_the_heat": 2.0}, "frequency_below_which_heat_is_carried_cm-1": {"50%": 73, "90%": 187}, "percent_of_heat_by_frequency_cm-1": {"0 to 25": 5, "25 to 50": 26, "50 to 75": 20, "75 to 100": 17, "100 to 125": 9, "125 to 150": 6, "150 to 175": 5, "175 to 200": 6, "200 to 225": 1, "225 to 250": 2, "over 250": 4}, "percent_of_heat_by_branch": {"1": 26, "2": 16, "3": 14, "4": 4, "5": 4, "6": 3, "7 to 54": 33}, "modes_that_carry_the_most_heat": [{"branch": 1, "at": "q = (1/9, 0, 1/5)", "equivalent_wavevectors": 8, "frequency_cm-1": 27, "speed_km_per_s": 2.6, "lifetime_ps": 61, "percent_of_heat": 3.8}, {"branch": 3, "at": "q = (1/9, 0, 1/5)", "equivalent_wavevectors": 8, "frequency_cm-1": 60, "speed_km_per_s": 5.9, "lifetime_ps": 11, "percent_of_heat": 3.5}, {"branch": 3, "at": "q = (1/9, 0, 0)", "equivalent_wavevectors": 4, "frequency_cm-1": 41, "speed_km_per_s": 5.2, "lifetime_ps": 22, "percent_of_heat": 3.4}, {"branch": 3, "at": "q = (0, 0, 1/5)", "equivalent_wavevectors": 2, "frequency_cm-1": 43, "speed_km_per_s": 6.4, "lifetime_ps": 31, "percent_of_heat": 2.9}, {"branch": 1, "at": "q = (2/9, 1/9, 0)", "equivalent_wavevectors": 8, "frequency_cm-1": 45, "speed_km_per_s": 5.0, "lifetime_ps": 12, "percent_of_heat": 2.1}, {"branch": 2, "at": "q = (1/9, 0, 1/5)", "equivalent_wavevectors": 8, "frequency_cm-1": 38, "speed_km_per_s": 3.8, "lifetime_ps": 15, "percent_of_heat": 2.0}, {"branch": 1, "at": "q = (1/9, 0, 0)", "equivalent_wavevectors": 4, "frequency_cm-1": 21, "speed_km_per_s": 2.7, "lifetime_ps": 45, "percent_of_heat": 1.9}, {"branch": 2, "at": "q = (1/9, 0, 0)", "equivalent_wavevectors": 4, "frequency_cm-1": 34, "speed_km_per_s": 4.2, "lifetime_ps": 17, "percent_of_heat": 1.7}], "heat_capacity_weighted_anharmonic_linewidth_percent_of_frequency": 3.1, "cubic_forces_at_classical_thermal_displacements_percent_of_harmonic": 24, "four_phonon_percent_of_heat_carrying_phonons_scattering": 14, "tunnelling_percent_of_conductivity": 10}, "structure": {"cell": {"a": 4.768, "c": 9.95}, "sites": [["Mn", "2a", 0, 0, 0], ["Fe", "4e", 0, 0, 0.3334], ["F", "4f", 0.3071, 0.3071, 0], ["F", "8j", 0.2986, 0.2986, 0.3322]], "relaxed_in": "r²SCAN+U (U = 1.7 eV on Mn and 2.5 eV on Fe)", "starting_structure": "a calculated one from the Alexandria database"}, "ground_state": {"method": "r²SCAN+U", "program": "dft", "energy_above_hull_meV_per_atom": 2, "magnetic_order": "antiferromagnetic"}, "notes_on_the_results": {"notes": ["The conductivity would be 16% higher without four-phonon scattering, and unchanged in the relaxation-time approximation.", "Our own correction for the longest sound waves, which phono3py's mesh samples poorly, gives 9% of the conductivity.", "The grains' walls are taken to scatter every phonon. The conductivity in grains includes 0.71 W/(m K) of tunnelling, which was calculated again with the walls' scattering added to the modes' widths. The values by axis within one grain include tunnelling.", "Tunnelling isn't calculated again for the mean values without four-phonon scattering and with one isotope of each element, but is held at 0.71 W/(m K).", "By the fitted force constants, the lowest optical mode at Γ is 57 cm⁻¹, moving the atoms mostly perpendicular to c, with 100% of its kinetic energy on F (63% on F2 and 37% on F1); and the lowest mode of the waves that double the cell, at Z, is 47 cm⁻¹, moving the atoms mostly perpendicular to c, with 39% of its kinetic energy on Fe, 36% on F (25% on F2 and 11% on F1) and 24% on Mn. A mode can be low because its atoms are heavy, so these shares needn't show which atom is held most loosely.", "A separate calculation of its harmonic spectrum, by frozen waves, found no imaginary mode at its own wavevectors."]}, "run_times": {"this_property": ["Drawing of randomly displaced supercells: 2 s on 4 vCPUs (AMD EPYC).", "r²SCAN+U single point, 70 runs (spin-polarised): from 26 s (54 atoms, 6 k-points) to 2.3 min (90 atoms, 2×2×2 k-mesh) on 16 vCPUs, summing to 79 min.", "PBEsol+U single point, 5 runs (18 atoms, spin-polarised): from 11 s (32 k-points, light settings) to 29 s (192 k-points) on 4 vCPUs (AMD EPYC), summing to 79 s.", "PBEsol+U search for the lowest filling of the orbitals, 2 runs (18 atoms, 18 k-points, spin-polarised, light settings): 11 to 33 s each on 4 vCPUs (AMD EPYC).", "PBEsol+U relaxation (18 atoms, 75 k-points, spin-polarised, 5 steps): 11 s on 16 vCPUs (AMD EPYC).", "PBEsol+U single point with band energies, 2 runs (18 atoms, 192 k-points, spin-polarised): 13 s (bands at 22 k-points) and 14 s (bands at 67 k-points) on 16 vCPUs (AMD EPYC).", "PBEsol+U DFPT permittivity and Born charges with their ground state (18 atoms, 64 k-points, 64-point k-mesh for the field's response in a reduced basis, spin-polarised): 2.9 min on 16 vCPUs (AMD EPYC).", "phono3py and FourPhonon, phonon Boltzmann transport with three-phonon scattering and randomly sampled four-phonon processes, after a fit of force constants to given forces (18 atoms, 405 three-phonon q-points): 2.9 min on 16 vCPUs (Intel Xeon).", "Together these used 23 vCPU-hours."]}}